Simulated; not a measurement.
{"formula": "ScIrAl", "space_group": "P-62m", "property": "optical response and colour of a metal", "method": {"name": "r²SCAN", "program": "dft", "known_error": "In our tests on 21 metals, its reflectance near 633 nm missed the measured one by 4 percentage points in the median, but by 19 to 28 in copper, TiN and AuAl₂, and in an earlier test by 38 in VN."}, "notes": ["The spectrum is that of independent particles, without local fields or spin–orbit coupling. The free electrons' damping isn't calculated, but taken as 0.1 eV. The transitions between bands are smeared by 0.1 eV, and their lifetimes, which would smooth peaks and dips, are left out.", "A reflectance is a flat surface's at normal incidence, and the colour is that of its mirror reflection in daylight. They and ε are means over polarisations. The film is free-standing and has that mean ε, and the sunlight is AM1.5G. The sphere is far smaller than the wavelength, and a value for a range is a mean over photon energy. The dip is the lowest clear local minimum from 390 to 750 nm, and its place is only rough.", "The lowest plasmon is taken as the first energy at which ε₁ rises through zero with an ε₂ under 2, or under 5 if that zero is sharp. The strongest peak of energy loss can lie far higher. Over 8 eV ε₁ often grazes zero, so the plasmon can be many eV wide, and another zero could have counted. Its energy hasn't been tested against measurement."], "structure": {"cell": {"a": 6.81, "c": 3.825}, "sites": [["Sc", "3f", 0.4098, 0, 0], ["Ir", "1a", 0, 0, 0], ["Ir", "2d", "1/3", "2/3", 0.5], ["Al", "3g", 0.7511, 0, 0.5]], "relaxed_in": "r²SCAN", "starting_structure": "a calculated one from the Open Quantum Materials Database"}, "values": {"unscreened_plasma_energy_of_free_electrons_eV": 3.58, "least_unscreened_plasma_energy_over_polarisations_eV": 2.72, "polarisation_of_plasmon_and_onset": "along c", "lowest_plasmon_eV": 16.05, "interband_onset_eV": null, "reflectance_percent": {"450 nm": 54, "550 nm": 51, "633 nm": 53, "650 nm": 53}, "permittivity_at_633_nm": {"ε1": 1.1, "ε2": 20}, "dip_in_reflectance": {"wavelength_nm": 510, "reflectance_percent": 49}, "interband_ε2": {"0.5 eV": 57, "0.75 eV": 55, "1 eV": 48, "1.25 eV": 28, "1.5 eV": 21, "2 eV": 20, "3 eV": 18, "5 eV": 8.1}, "colour_CIELAB": {"L*": 77, "a*": 4, "b*": -2, "C*": 4}, "sunlight_absorbed_by_an_opaque_piece_percent": 41, "daylight_through_a_10_nm_film_percent": 24, "width_of_hyperbolic_range_eV": 0.0, "absorption_of_a_small_sphere_in_water_um2_per_um3": {"400 to 700 nm": 13, "700 to 1350 nm": 5.5}, "mean_interband_ε2_from_800_to_2500_nm": 40}, "ground_state": {"method": "r²SCAN", "program": "dft", "energy_above_hull_meV_per_atom": 58, "magnetic_order": "none"}, "notes_on_the_results": {"notes": ["The free electrons' plasma energy is 3.58 eV (2.7 across c and 4.9 along c). The plasmon is given for light polarised along c, where the crystal conducts best. That polarisation's ε₁ first rises through zero at 1.32 eV, but with an ε₂ of 14 that is too damped to count as a plasmon. The lowest zero that is sharp, or has little loss, is the plasmon at 16.05 eV.", "For light polarised along c, the ε₂ of the transitions between bands is already over 1 at 0.3 eV, the lowest energy that is looked at, so no onset is given. A clear window, in which it stays under 1 just above the plasmon, is looked for only where the plasmon lies under 5 eV.", "At 633 nm, by axis, ε is −0.84 + 20i across c and 5.0 + 19i along c. Depending on the polarisation, it reflects 55% across c and 50% along c, a contrast of 5 points.", "The absorption of a small sphere of it in water has no strong, clear peak between 0.5 and 5 eV, but rises to 64 μm² per μm³ by 5 eV. The sphere's plasmon needs ε₁ near −3.5 and a small ε₂.", "From 0.54 eV to 0.91 eV, ε₁ is negative for one polarisation and positive for another, and that is the widest of several such stretches. But to count as hyperbolic it has to be larger in size than ε₂ in both, and no such range is 0.05 eV wide. Within that stretch it comes nearest at 0.68 eV, where ε is 26 + 53i across c and −37 + 45i along c.", "The remaining notes are on the crystal's structure and ground state.", "Another structure of this formula, one from OQMD in space group Pnma, lies 37 meV per atom below the crystal."]}, "run_times": {"this_property": ["r²SCAN single point with independent-particle optics (9 atoms, 539 k-points, 125 bands, k·p interpolation between the k-points): 78 s on 4 vCPUs (Intel Xeon)."]}}